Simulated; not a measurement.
{"formula": "SiC", "space_group": "P3m1", "property": "point defect", "of": {"defect": "V on Si's site", "site": ["Si", "1b", "1/3", "2/3", 0.6005]}, "method": {"name": "HSE06 supercell at one k-point, with the atoms held where r²SCAN left them after a search in PBEsol, and corrected for its size", "program": "VASP 6.6.1, with our DFT code for the band gap and the permittivities, and pydefect 0.10.1 for the correction", "known_error": "Twelve levels of V to Ni in five semiconductors, none an oxide or halide, lay 0.2 eV too near the valence band on average and up to 0.75."}, "notes": ["Where V has a partly filled d or f shell, its levels are less sure, since its structures and spins come from semilocal functionals, and a hybrid too can misplace such a shell.", "Only the nearest neighbours are listed, so longer bonds may be left out.", "The remaining notes are on the crystal's structure and ground state.", "The gap in r²SCAN is typically 20 to 30% too narrow, by our tests."], "caution": "Some of these results are doubtful; see the notes after them.", "values": {"host_band_gap_eV": 2.63, "stable_charges": [1, 0, -1], "transition_levels": [{"charges": "+1/0", "above_valence_band_eV": 1.12, "below_conduction_band_eV": 1.51}, {"charges": "0/-1", "above_valence_band_eV": 1.99, "below_conduction_band_eV": 0.64}]}, "measured": ["Measured on SiC (6H, P63mc): defect level above the valence band 1.5 eV (for V, donor-like, p-type).", "Measured on SiC (6H, P63mc): defect level above the valence band 2.4 eV (for V, acceptor).", "Measured on SiC (4H, P63mc): defect level above the valence band 1.4 eV (for V, donor).", "Measured on SiC (4H, P63mc): defect level below the conduction band 1.6 eV (single crystal, for V, donor, substitutional V, thermal activation energy, temperature-dependent Hall effect).", "Measured on SiC (4H, P63mc): defect level below the conduction band 0.97 eV (for V, acceptor, V4+/V3+, radiotracer DLTS).", "Measured on SiC (4H, P63mc): defect level below the conduction band 1.6 eV (for V, donor, V4+/V5+, approximate, Hall effect).", "Measured on SiC (6H, P63mc): defect level below the conduction band 0.66 eV (for V, acceptor, Hall effect).", "Measured on SiC (4H, P63mc): defect level below the conduction band 1.42 eV (for V, donor, Hall effect).", "Measured on SiC (6H, P63mc): defect level below the conduction band 0.65 eV (for V, acceptor, V4+/V3+, V1/V2 level, DLTS)."], "structure": {"cell": {"a": 3.078, "c": 12.593}, "sites": [["Si", "1a", 0, 0, 0], ["Si", "1a", 0, 0, 0.4005], ["Si", "1b", "1/3", "2/3", 0.2001], ["Si", "1b", "1/3", "2/3", 0.6005], ["Si", "1c", "2/3", "1/3", 0.8003], ["C", "1a", 0, 0, 0.15], ["C", "1a", 0, 0, 0.5509], ["C", "1b", "1/3", "2/3", 0.3505], ["C", "1b", "1/3", "2/3", 0.7505], ["C", "1c", "2/3", "1/3", 0.9503]], "relaxed_in": "r²SCAN", "starting_structure": "a calculated one from the Materials Project"}, "ground_state": {"method": "r²SCAN", "program": "our DFT code", "energy_above_hull_meV_per_atom": 0, "magnetic_order": "none"}, "notes_on_the_results": {"notes": ["Charges from +1 to −1 were calculated, in a supercell of 120 atoms whose images lie 10.7 Å apart. There, at one mean-value k-point, away from Γ, VASP relaxed 16 defect structures with PBEsol, and then, with r²SCAN, the best at each charge that the defect held. A relaxation stops, often at its first step in the second functional, once it is predicted to gain under 4 meV more in the first or 8 meV in the second, and that gain is counted. One that runs out of steps may have up to 50 meV left. The size correction (after Kumagai and Oba) uses a static permittivity of 9.8 to 10.2 by axis. Of three sites it is on the one that is lowest at a charge of +1, by 0.04 and 0.06 eV in PBEsol. Its other charges were started only there, and on another site its levels may differ. Of the five sites that Si has, only three were calculated.", "VASP then ran HSE06 on three of the defect's structures and on the perfect cell, with the atoms held. Those are the states that were stable in r²SCAN or might become so, with any other spin that lay lowest in PBEsol but that neither of the two could hold, and the hybrid hasn't tested any other charge. The valence-band top is the perfect cell's highest level, moved by r²SCAN's step from its k-point to the true top, and the gap of 2.6 eV is HSE06's by our DFT code.", "As the Fermi level rises through the gap, the defect's charge goes from +1 to 0, then −1. (+1/0) lies 1.12 eV above the valence-band top and 1.51 eV below the conduction-band bottom. (0/−1) lies 1.99 eV above the valence-band top and 0.64 eV below the conduction-band bottom.", "Counting from the valence-band top, the study from r²SCAN's energies, in the same gap, has (+1/0) at 1.52 eV; (0/−1) at 2.28 eV.", "At a charge of +1, it has 4 C at 1.92 Å, where Si had 4 C at 1.89 Å. At a charge of 0, with one unpaired electron and 87% of the atoms' spin on one V, it has 4 C at 1.96 to 2.00 Å, where Si had 4 C at 1.89 Å. At a charge of −1, with two unpaired electrons and 91% of the atoms' spin on one V, it has 4 C at 2.01 to 2.06 Å, where Si had 4 C at 1.89 Å.", "HSE06 often makes so wide a gap too narrow, by a few tenths of an eV or, in the widest, by over 2 eV, so levels may lie further from one edge or both than is given, and one just inside the true gap may be missed.", "Another form of this crystal is 1 meV per atom lower, so this one may be unstable to a distortion that this supercell can't hold.", "The remaining notes are on the crystal's structure and ground state.", "Another structure of this formula is level with the crystal within the error of its estimate. The estimate rests on a stored DFT result in VASP's r²SCAN, shifted by a fit to the scale of our DFT code's r²SCAN. Only the shift depends on a structure that a learned potential relaxed."]}, "run_times": {"this_property": ["Our DFT code, r²SCAN single point (10 atoms, 144 k-points): 7 s on 4 vCPUs (AMD EPYC).", "Our DFT code, HSE06 single point with band energies (10 atoms, 144 k-points, bands at 1 k-point): 27 s on 16 vCPUs (AMD EPYC).", "Our DFT code, r²SCAN single point with band energies (10 atoms, 225 k-points, bands at 4 k-points): 5 s on 4 vCPUs (AMD EPYC).", "Our DFT code, r²SCAN DFPT Γ-point phonons, permittivity and Born charges with their ground state (10 atoms, 144 k-points, further k-points of its own for the field's response): 15 s on 16 vCPUs (AMD EPYC).", "pydefect, finite-size charge corrections, 17 runs: 2 to 3 s each on 4 vCPUs (AMD EPYC), summing to 45 s.", "Its runs, timed or not, include those on the perfect crystal, and the semilocal search for the defect's structures."]}}